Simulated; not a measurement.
{"formula": "Rb2NaGdF6", "space_group": "Fm-3m", "property": "electric field gradients and quadrupole couplings", "method": {"name": "r²SCAN", "program": "dft", "known_error": "In our tests on 74 crystals, none a known magnet or with a U, 83 quadrupole couplings lay typically 10% from the measured ones, but small ones can be far off, and in four salts with nearly degenerate d orbitals Fe's Mössbauer splittings were mostly 1.6 to 3 times too large."}, "notes": ["The gradients are for atoms at rest. Vzz is the tensor's principal value of largest size.", "Spin–orbit coupling is left out, which can move the gradients at and beside Gd. In our tests it moved some heavy elements' by next to nothing, and Bi's in Bi₂Se₃ by over half.", "The gradients are those of the magnetic state, whose order, uneven filling of the orbitals or slight distortion can give a site a gradient or an asymmetry that the structure's symmetry forbids. Where it makes a site's atoms differ, the largest is given.", "The remaining notes are on the crystal's structure and ground state.", "The gap of a halide in r²SCAN is typically 25 to 35% too narrow, by our tests.", "r²SCAN can choose the wrong magnetic order, or give one to a crystal that really has none."], "caution": "The crystal's structure or ground state is in some doubt; see the notes after the results.", "structure": {"cell": {"a": 8.906}, "sites": [["Rb", "8c", 0.25, 0.25, 0.25], ["Na", "4a", 0, 0, 0], ["Gd", "4b", 0.5, 0.5, 0.5], ["F", "24e", 0.2527, 0, 0]], "relaxed_in": "r²SCAN", "starting_structure": "a calculated one from the Open Quantum Materials Database"}, "values": {"sites": {"Rb": {"Vzz_1e21_V_per_m2": 0.0}, "Na": {"Vzz_1e21_V_per_m2": 0.0}, "Gd": {"Vzz_1e21_V_per_m2": 0.0}, "F": {"Vzz_1e21_V_per_m2": 0.029, "asymmetry": 0.0, "Vzz_axis": "along ⟨100⟩ (along its bonds to Gd and Na)"}}}, "ground_state": {"method": "r²SCAN", "program": "dft", "energy_above_hull_meV_per_atom": 23, "magnetic_order": "ferromagnetic", "kind_of_order_is_decided_in_this_method": false}, "notes_on_the_results": {"notes": ["Among the atoms of F, Vzz lies along 3 different directions.", "By Löwdin's projections, F's p orbital along the axis of Vzz holds 1.89 electrons, and the two across it 1.91 each on average. These counts move charge from anions to cations, so they compare only between sites with like neighbours, and to about 0.03 electron. In our tests an imbalance of under 0.2 electron followed the gradient poorly.", "The remaining notes are on the crystal's structure and ground state.", "The magnetic order is undecided, since the lowest states are too close to rank with confidence."]}, "run_times": {"this_property": ["r²SCAN single point with electric field gradients (10 atoms, 8×8×8 k-mesh, spin-polarised): 46 s on 4 vCPUs (Intel Xeon).", "r²SCAN single point (10 atoms, 8×8×8 k-mesh, spin-polarised): 55 s on 4 vCPUs (Intel Xeon).", "Together these used 6.7 vCPU-minutes."]}}